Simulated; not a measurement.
{"formula": "Am(BH4)2", "space_group": "Fdd2", "property": "Bader charges", "method": {"name": "r²SCAN, with Bader's analysis of the density", "program": "our DFT code", "known_error": "In our tests on over 100 crystals, our DFT code's and VASP's mean charges of an element differed by 0.01 e in the median, and by about 0.3 e at most, in perchlorates, where our DFT code's match a calculation with all the electrons."}, "notes": ["A Bader charge is not an oxidation state: in a salt it's usually smaller, and in an alloy it also counts how the atoms share the space.", "Our own script averages the atoms' charges, and gives any maximum of the density on a bond between two like atoms of a non-metal or metalloid to those atoms.", "The values leave out spin–orbit coupling.", "The remaining notes are on the crystal's structure and ground state.", "Nearly all the compounds of Am from which the hull is built are copies of like elements' compounds, so a missing competing phase is likelier than usual.", "A partly filled 5f shell has several states in r²SCAN, and a calculation can end in one that is up to 0.1 eV per atom above the lowest, with another gap and another ranking of the magnetic orders. In our tests against measurement, r²SCAN bound trivalent americium too weakly, by about 0.8 eV for each Am atom, and tetravalent by 0.4. So it can make americium divalent where it really isn't.", "The ground state's moments on americium are the spins alone, without the orbital moments that spin–orbit coupling brings. In trivalent americium, the usual kind, the orbital moment cancels the spin, so americium may really have no moment.", "r²SCAN puts the filled 5f levels of americium too high and the empty ones too low, so the real gap may be much wider than r²SCAN's.", "The ground state's two gaps alone don't show whether spin–orbit coupling has inverted the bands.", "With spin–orbit coupling a gap in r²SCAN is usually too narrow, unless the bands are inverted, so it needn't be nearer the real one than the gap without.", "r²SCAN can choose the wrong magnetic order, or give one to a crystal that really has none."], "caution": "The crystal's structure or ground state is in some doubt; see the notes after the results.", "structure": {"cell": {"a": 7.766, "b": 13.093, "c": 8.815}, "sites": [["Am", "8a", 0, 0, 0], ["B", "16b", 0.0105, 0.2302, 0.9896], ["H", "16b", -0.0026, 0.2025, 0.5844], ["H", "16b", 0.0328, 0.2671, 0.864], ["H", "16b", 0.1153, 0.4233, 0.2612], ["H", "16b", 0.1257, 0.0698, 0.2479]], "relaxed_in": "r²SCAN", "starting_structure": "a guess, made by putting other elements into another crystal's structure, with its cell estimated from like compounds, by learned potentials and a fit to DFT's volumes"}, "values": {"mean_charges_e": {"Am": 1.57, "B": 1.78, "H": -0.64}, "mean_basin_volumes_Å3": {"Am": 21.7, "B": 3.8, "H": 9.9}}, "ground_state": {"method": "r²SCAN", "program": "our DFT code", "energy_above_hull_meV_per_atom": 0, "magnetic_order": "ferromagnetic"}, "notes_on_the_results": {"notes": ["The basins leave out 3% of the cell, where the density is under 0.001 electrons per bohr³.", "The remaining notes are on the crystal's structure and ground state.", "The gap depends on the magnetic order: on the k-points of the final runs in r²SCAN, an order with opposed spins at +4.4 meV per Am has a gap about 0.3 eV wider than the given order's."]}, "run_times": {"this_property": ["Our DFT code, r²SCAN single point with Bader charges (22 atoms, 256 k-points, spin-polarised): 41 s on 16 vCPUs (Intel Xeon)."]}}